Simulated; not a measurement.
{"formula": "Ag2HgSnTe3S", "space_group": "Cm", "property": "point defect", "of": {"defect": "La on Hg's site"}, "method": {"name": "DD-RSH-CAM supercell at one k-point, with the atoms held where r²SCAN+rVV10 left them after a search in PBEsol, and corrected for its size", "program": "VASP 6.6.1, with our DFT code for the band gap and the permittivities, and pydefect 0.10.1 for the correction", "known_error": "Seventeen donors' levels were 0.19 eV from measured ones on average, but the six deeper than 0.1 eV were 0.4 off and the worst 1.7."}, "notes": ["Those differ slightly, which adds to the error of any difference between the runs, and can by itself fail a check.", "Charges from +1 to −1 were calculated, in a supercell of 48 atoms whose images lie 11.8 Å apart. There, at one mean-value k-point, away from Γ, VASP relaxed eleven defect structures with PBEsol, and then, with r²SCAN+rVV10, the best at each charge that the defect held. A relaxation stops, often at its first step in the second functional, once it is predicted to gain under 4 meV more in the first or 8 meV in the second, and that gain is counted. One that runs out of steps may have up to 50 meV left. The size correction (after Kumagai and Oba) uses a static permittivity of 12.9 to 16.4 by axis, from our DFT code's perturbation theory with r²SCAN. That functional gives this crystal a direct gap of only 0.28 eV, so the permittivity is a rough one, from a coarse k-mesh that avoids the points of high symmetry.", "VASP then ran DD-RSH-CAM on two of the defect's structures and on the perfect cell, with the atoms held. Those are the states that were stable in r²SCAN or might become so, with any other spin that lay lowest in PBEsol but that neither of the two could hold, and the hybrid hasn't tested any other charge. The valence-band top is the perfect cell's highest level, moved by r²SCAN's step from its k-point to the true top, and the gap of 0.6 eV is DD-RSH-CAM's by our DFT code. These values leave out spin–orbit coupling, which narrows the ground state's gap by 0.10 eV. DD-RSH-CAM's share of exact exchange falls from 100% at short range to 8% at long range, which is the inverse of the crystal's electronic permittivity, and is half way between at 0.4 Å.", "Where La has a partly filled d or f shell, its levels are less sure, since its structures and spins come from semilocal functionals, and a hybrid too can misplace such a shell.", "Only the nearest neighbours are listed, so longer bonds may be left out.", "A shallow level's depth isn't the hybrid's own, since the model takes its mass and permittivity from the study in r²SCAN.", "The remaining notes are on the crystal's structure and ground state.", "The ground state's two gaps alone don't show whether spin–orbit coupling has inverted the bands.", "r²SCAN+rVV10 puts Cu's and Ag's filled d levels too high, so such a compound's gap is typically 0.6 to 1.1 eV too narrow, and can close."], "caution": "Some of these results are doubtful; see the notes after them.", "structure": {"cell": {"a": 8.739, "b": 8.94, "c": 7.628, "beta": 124.69}, "sites": [["Ag", "4b", 0, 0.219, 0], ["Hg", "2a", 0.5279, 0, 0.4713], ["Sn", "2a", 0.0243, 0, 0.4622], ["Te", "2a", 0.6351, 0, 0.1879], ["Te", "4b", 0.1214, 0.2446, 0.7298], ["S", "2a", 0.1451, 0, 0.2423]], "relaxed_in": "r²SCAN+rVV10", "starting_structure": "a calculated one from the Open Quantum Materials Database"}, "values": {"host_band_gap_eV": 0.64, "stable_charges": [1, 0], "transition_levels": [{"charges": "+1/0", "above_valence_band_eV": 0.64, "below_conduction_band_eV": 0.0, "kind": "shallow donor"}]}, "ground_state": {"method": "r²SCAN+rVV10", "program": "our DFT code", "energy_above_hull_meV_per_atom": 46, "magnetic_order": "none"}, "notes_on_the_results": {"notes": ["As the Fermi level rises through the gap, the defect's charge goes from +1 to 0. (+1/0) is shallow: no deeper state of its electron was found, and a hydrogen-like model with a calculated band mass of 0.12 free-electron masses binds it by under 0.01 eV. No negative state was found to be stable in the gap.", "Counting from the valence-band top, the study from r²SCAN+rVV10's energies, in HSE06's gap of 0.6 eV, has (+1/0) shallow, under 0.01 eV from the conduction-band bottom by a hydrogen-like model.", "At a charge of +1, it has 1 S at 2.70 Å and 3 Te at 3.17 to 3.24 Å, where Hg had 1 S at 2.75 Å and 3 Te at 2.81 Å, and lies 1.2 Å off the site, and one Te atom has moved 0.7 Å away from the defect's site.", "In DD-RSH-CAM some of the charge is in a band at a charge of 0, so that state is left out.", "These further numbers aren't settled. A state at a charge of 0 isn't counted, since some of the charge is in a band. If it is counted, then by DD-RSH-CAM's own states, at +1 and 0, (+1/0) lies 0.34 eV inside the conduction band. The energy of so spread an electron depends on the cell. At its one k-point, the perfect crystal's lowest empty level lies 0.52 eV above the conduction-band bottom, and the electron gains up to 0.13 eV by exchange with itself."]}, "run_times": {"this_property": ["Our DFT code, r²SCAN DFPT permittivity and Born charges with their ground state (8 atoms, 144 k-points, 900-point k-mesh for the density and further k-points of its own for the field's response): 3.3 min on 16 vCPUs (Intel Xeon).", "Our DFT code, RPA@r²SCAN dielectric matrix at one q-point with its ground state (8 atoms, 2 k-points, 1,022 empty bands, 150 eV screening cutoff): 23 s on 16 vCPUs (AMD EPYC).", "Our DFT code, DD-RSH-CAM single point, 2 runs (8 atoms, 75 k-points): 2.5 to 2.8 min each on 16 vCPUs (AMD EPYC).", "Our DFT code, DD-RSH-CAM's screened stand-in single point with band energies, 2 runs (8 atoms, 75 k-points): 3.5 min (bands at 4 k-points) and 3.9 min (bands at 5 k-points) on 16 vCPUs (AMD EPYC).", "Our DFT code, r²SCAN single point, 2 runs (8 atoms): 10 s (36 k-points) and 34 s (144 k-points) on 4 vCPUs (Intel Xeon).", "Our DFT code, r²SCAN single point with band energies (8 atoms, 100 k-points, bands at 147 k-points): 38 s on 16 vCPUs (Intel Xeon).", "Our DFT code, r²SCAN single point with band energies, 3 runs (8 atoms, 100 k-points): from 17 s (bands at 15 k-points) to 20 s (bands at 20 k-points) on 4 vCPUs, summing to 56 s.", "Our DFT code, HSE06 single point with band energies, 2 runs (8 atoms, 75 k-points): 3.3 min (bands at 5 k-points) and 3.8 min (bands at 4 k-points) on 16 vCPUs (AMD EPYC).", "Our DFT code, HSE06 single point (8 atoms, 75 k-points): 2.4 min on 16 vCPUs (AMD EPYC).", "Our DFT code, r²SCAN single point with band energies (8 atoms, 75 k-points, bands at 4 k-points): 21 s on 4 vCPUs (AMD EPYC).", "Our DFT code, r²SCAN DFPT permittivity and Born charges with their ground state (8 atoms, 32 k-points): 2.2 min on 16 vCPUs (AMD EPYC).", "Our DFT code, r²SCAN DFPT Γ-point phonons with their ground state (8 atoms, 32 k-points): 12 min on 16 vCPUs (AMD EPYC).", "pydefect, finite-size charge corrections, 11 runs: 1 to 3 s each on 4 vCPUs, summing to 22 s.", "Its runs, timed or not, include those on the perfect crystal, and the semilocal search for the defect's structures."]}}